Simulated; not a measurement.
{"formula": "Ba13Sn8Si6As22", "space_group": "I-42m", "property": "point defect", "of": {"defect": "Sb on Sn's site"}, "method": {"name": "r²SCAN+rVV10 supercell at one k-point, searched from several starting structures in PBEsol, corrected for its size, and set against HSE06's band edges", "program": "VASP 6.6.1, with our DFT code for the band edges and the permittivity, and pydefect 0.10.1 for the correction"}, "notes": ["Charges from +1 to −1 were calculated, in a supercell of 49 atoms whose images lie 12.3 Å apart. There, at one mean-value k-point, away from Γ, VASP relaxed twelve defect structures with PBEsol, and then, with r²SCAN+rVV10, the best at each charge that the defect held. A relaxation stops, often at its first step in the second functional, once it is predicted to gain under 4 meV more in the first or 8 meV in the second, and that gain is counted. One that runs out of steps may have up to 50 meV left. The size correction (after Kumagai and Oba) uses a static permittivity taken as 20 to 23 by axis. In our DFT code's perturbation theory with r²SCAN a polar vibration is too near zero in frequency to fix the permittivity, and that vibration is taken as real and very soft.", "Only the nearest neighbours are listed, so longer bonds may be left out."], "caution": "Some of these results are doubtful; see the notes after them.", "values": {"host_band_gap_eV": 1.18, "stable_charges": [1, -1], "further_charges_may_be_stable": true, "transition_levels": [{"charges": "+1/-1", "above_valence_band_eV": 0.78, "below_conduction_band_eV": 0.39}], "formation_energy_with_fermi_level_at_valence_band_top_eV": {"+1": -0.21, "-1": 1.36}, "formation_energy_with_fermi_level_in_mid_gap_eV": 0.38, "growth_for_these_energies": {"favours_the_defect": "most", "chemical_potentials_from_elements_at_0_K_eV": {"Sb": 0.0, "Sn": -0.14}, "in_equilibrium_with": ["elemental Sb", "solid BaSiAs₂ from Alexandria", "solid BaSb₃ from the Materials Project", "solid Ba₂SiAs₄ from our own calculations"]}}, "structure": {"cell": {"a": 14.488, "c": 13.624}, "sites": [["Ba", "2a", 0, 0, 0], ["Ba", "8i", 0.1675, 0.1675, 0.326], ["Ba", "16j", 0.1255, 0.367, 0.5844], ["Sn", "16j", 0.0497, 0.2279, 0.8334], ["Si", "4d", 0, 0.5, 0.25], ["Si", "8i", 0.0846, 0.0846, 0.5994], ["As", "4e", 0, 0, 0.2844], ["As", "8g", 0.1868, 0, 0.5], ["As", "8i", 0.1695, 0.1695, 0.9738], ["As", "8i", 0.1791, 0.1791, 0.6981], ["As", "16j", 0.0922, 0.3982, 0.3444]], "relaxed_in": "r²SCAN+rVV10", "starting_structure": "a measured one from the Crystallography Open Database"}, "ground_state": {"method": "r²SCAN+rVV10", "program": "our DFT code", "energy_above_hull_meV_per_atom": 0, "magnetic_order": "none"}, "notes_on_the_results": {"notes": ["Aligned by the mean electrostatic potential, HSE06's valence-band top lies 0.15 eV below r²SCAN+rVV10's, and its conduction-band bottom 0.12 eV above r²SCAN+rVV10's, whose gap is 0.90 eV with the supercell's settings. These values leave out spin–orbit coupling, which narrows the ground state's gap by 0.02 eV. Unless it is said below, a deep level stays put while those edges move, so its depth changes by that edge's shift.", "The level (+1/−1) takes more than one electron at once, but there the charge 0 lies 0.04 eV higher with its electron self-trapped (and its self-interaction taken out), so near that a negative U isn't shown.", "At a charge of +1, it has 3 As at 2.63 to 2.66 Å, where Sn had 3 As at 2.72 Å. At a charge of −1, it has 2 As at 2.58 to 2.75 Å, where Sn had 3 As at 2.72 Å (of which 1 As is now 3.61 Å away), and lies 0.9 Å off the site.", "The following capture's numbers are only for information, and aren't settled, since one of its two states is never stable. At a charge of 0 the defect can capture a hole from the valence-band top, which frees 0.82 eV. The atoms then move, by 4.3 amu^½ Å in mass-weighted distance, and give 0.42 eV to phonons, so the emission peaks at 0.40 eV. Of that relaxation, 0.07 eV is the correction for the cell's size, mostly for the ions' polarisation beyond it. The motion and its forces are only those within the cell. By the forces that set off that motion, the phonons' mean energy is 16 meV, and so the Huang–Rhys factor is 26. That makes the band 0.19 eV wide at half its height in the cold, and 0.35 eV at 300 K. The two states' parabolas cross 0.09 eV up, which is the classical barrier to capture without light. Any error in HSE06's gap passes into these energies. This capture is at the level (+1/0), 0.82 eV above the valence-band top and 0.36 eV below the conduction-band bottom. That isn't among the levels above, since the state at a charge of 0 misses being stable by 0.04 eV where it comes nearest. In that state the electron traps itself. 27% of its orbital is on one Sb, with 19% on one As nearby. The Sb's 3 bonds to As, of 2.63 to 2.66 Å, change by between −0.02 and +0.31 Å. The Sb moves 0.34 Å relative to those neighbours.", "With the Fermi level at the valence-band top, the formation energy is 0.61 eV at a charge of 0. By these runs that charge is never stable.", "With the Fermi level less than 0.21 eV above the valence-band top its energy is below zero, so it would form until it had pushed the Fermi level back.", "The remaining notes are on the crystal's structure and ground state.", "At its size, the gap in r²SCAN+rVV10 is typically 20 to 40% too narrow, by our tests, and can be under half the real one."], "on_the_method": {"known_error": "Twenty donors' levels were 0.15 eV from measured ones on average, but the seven deeper than 0.1 eV were 0.4 off and the worst 1.4; formation energies were 0.5 eV off for Schottky and Frenkel pairs, nearly all in halides, and a like calculation of neutral oxygen vacancies was 0.8 eV off."}}, "run_times": {"this_property": ["Our DFT code, r²SCAN single point (49 atoms, 2×2×2 k-mesh): 42 s on 4 vCPUs (AMD EPYC).", "Our DFT code, r²SCAN single point (49 atoms, 3×3×3 k-mesh): 23 s on 16 vCPUs (AMD EPYC).", "Our DFT code, r²SCAN single point with band energies, 4 runs (49 atoms): from 41 s (3×3×3 k-mesh, bands at 4 k-points) to 87 s (2×2×2 k-mesh, bands at 30 k-points) on 16 vCPUs, summing to 4.3 min.", "Our DFT code, HSE06 single point with band energies (49 atoms, 4 k-points, bands at 1 k-point): 15 min on 32 vCPUs (Intel Xeon).", "Our DFT code, r²SCAN DFPT Γ-point phonons, permittivity and Born charges with their ground state (49 atoms, 3×3×3 k-mesh, further k-points of its own for the field's response): 40 min on 16 vCPUs (Intel Xeon).", "Our DFT code, r²SCAN DFPT Γ-point phonons with their ground state (49 atoms, 4×4×4 k-mesh): 44 min on 16 vCPUs (Intel Xeon).", "pydefect, finite-size charge corrections, 19 runs: 2 to 3 s each on 4 vCPUs, summing to 43 s.", "Its runs, timed or not, include those on the perfect crystal, and any on an element, but not those behind its hull of competing phases."]}}